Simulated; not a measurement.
{"formula": "Pd7Zn3", "space_group": "C2/m", "property": "optical response and colour of a metal", "method": {"name": "r²SCAN", "program": "dft", "known_error": "In our tests on 21 metals, its reflectance near 633 nm missed the measured one by 4 percentage points in the median, but by 19 to 28 in copper, TiN and AuAl₂, and in an earlier test by 38 in VN."}, "notes": ["The spectrum is that of independent particles, without local fields or spin–orbit coupling. The free electrons' damping isn't calculated, but taken as 0.1 eV. The transitions between bands are smeared by 0.1 eV, and their lifetimes, which would smooth peaks and dips, are left out.", "A reflectance is a flat surface's at normal incidence, and the colour is that of its mirror reflection in daylight. They and ε are means over polarisations. The film is free-standing and has that mean ε, and the sunlight is AM1.5G. The sphere is far smaller than the wavelength, and a value for a range is a mean over photon energy.", "The lowest plasmon is taken as the first energy at which ε₁ rises through zero with an ε₂ under 2, or under 5 if that zero is sharp."], "values": {"unscreened_plasma_energy_of_free_electrons_eV": 4.04, "least_unscreened_plasma_energy_over_polarisations_eV": 3.47, "polarisation_of_plasmon_and_onset": "in the direction in which the crystal conducts best", "lowest_plasmon_eV": null, "interband_onset_eV": null, "reflectance_percent": {"450 nm": 58, "550 nm": 62, "633 nm": 64, "650 nm": 64}, "permittivity_at_633_nm": {"ε1": -8.7, "ε2": 22}, "interband_ε2": {"0.5 eV": 69, "0.75 eV": 47, "1 eV": 42, "1.25 eV": 37, "1.5 eV": 30, "2 eV": 21, "3 eV": 10, "5 eV": 5.3}, "plasmonic_quality_−ε1/ε2_at_633_nm": 0.39, "colour_CIELAB": {"L*": 83, "a*": 0, "b*": 3, "C*": 3}, "sunlight_absorbed_by_an_opaque_piece_percent": 36, "daylight_through_a_10_nm_film_percent": 23, "width_of_hyperbolic_range_eV": 0.0, "absorption_of_a_small_sphere_in_water_um2_per_um3": {"400 to 700 nm": 18, "700 to 1350 nm": 4.2}, "mean_interband_ε2_from_800_to_2500_nm": 43}, "structure": {"cell": {"a": 13.445, "b": 4.168, "c": 5.33, "beta": 104.7}, "sites": [["Pd", "2a", 0, 0, 0], ["Pd", "4i", 0.2056, 0, 0.6474], ["Pd", "4i", 0.3806, 0, 0.1187], ["Pd", "4i", 0.4127, 0, 0.6376], ["Zn", "2c", 0, 0, 0.5], ["Zn", "4i", 0.1934, 0, 0.1554]], "relaxed_in": "r²SCAN", "starting_structure": "a calculated one from the Alexandria database"}, "ground_state": {"method": "r²SCAN", "program": "dft", "energy_above_hull_meV_per_atom": 20, "magnetic_order": "none"}, "notes_on_the_results": {"notes": ["The free electrons' plasma energy is 4.04 eV (4.5 at 6° from c, 4.1 along b and 3.5 nearly perpendicular to the bc plane). The plasmon is given for light polarised in the direction in which the crystal conducts best. That polarisation's ε₁ first rises through zero at 6.55 eV, but with an ε₂ of 3.5 that is too damped to count as a plasmon. With such a loss a zero counts only if its width is under a fifth of its energy, and this one's width is 3.91 eV. That polarisation has no plasmon up to 24 eV.", "For light polarised in the direction in which the crystal conducts best, the ε₂ of the transitions between bands is already over 1 at 0.3 eV, the lowest energy that is looked at, so no onset is given.", "At 633 nm, depending on the polarisation, the reflectance runs from 62 to 65%, a contrast of 3 points.", "The absorption of a small sphere of it in water has no strong, clear peak between 0.5 and 5 eV, but rises to 87 μm² per μm³ by 5 eV. The sphere's plasmon needs ε₁ near −3.5 and a small ε₂.", "From 6.45 eV to 7.07 eV, ε₁ is negative for one polarisation and positive for another. But to count as hyperbolic it has to be larger in size than ε₂ in both, and no such range is 0.05 eV wide. Within that stretch it comes nearest at 6.65 eV, where ε is −0.38 + 3.4i along b and 0.39 + 3.5i at 32° from c."]}, "run_times": {"this_property": ["r²SCAN single point with independent-particle optics (10 atoms, 432 k-points, 216-point k-mesh for the optics, 162 bands, k·p interpolation between the k-points): 61 s on 16 vCPUs (AMD EPYC)."]}}